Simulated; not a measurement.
{"formula": "Sr3In2Ga3", "space_group": "Cmcm", "property": "Bader charges", "method": {"name": "r²SCAN, with Bader's analysis of the density", "program": "our DFT code", "known_error": "In our tests on over 100 crystals, our DFT code's and VASP's mean charges of an element differed by 0.01 e in the median, and by about 0.3 e at most, in perchlorates, where our DFT code's match a calculation with all the electrons."}, "notes": ["Sites are numbered by element in the order of the structure's list, and are given only where an element's atoms differ by 0.05 e or more.", "A Bader charge is not an oxidation state: in a salt it's usually smaller, and in an alloy it also counts how the atoms share the space.", "Our own script averages the atoms' charges, and gives any maximum of the density on a bond between two like atoms of a non-metal or metalloid to those atoms.", "Electrons between the atoms, as in an electride, count as an atom's unless the density has a maximum there."], "structure": {"cell": {"a": 4.772, "b": 11.601, "c": 15.97}, "sites": [["Sr", "4c", 0, 0.1274, 0.25], ["Sr", "8f", 0, 0.4116, 0.1101], ["In", "8f", 0, 0.2924, 0.5951], ["Ga", "4c", 0, 0.8332, 0.25], ["Ga", "8f", 0, 0.1074, 0.0318]], "relaxed_in": "r²SCAN", "starting_structure": "a calculated one from the Alexandria database"}, "values": {"mean_charges_e": {"Sr": 1.31, "In": -0.59, "Ga": -0.92}, "charges_of_unlike_sites_e": {"Ga1": -1.33, "Ga2": -0.71}, "mean_basin_volumes_Å3": {"Sr": 21.5, "In": 31.6, "Ga": 31.2}}, "ground_state": {"method": "r²SCAN", "program": "our DFT code", "energy_above_hull_meV_per_atom": 44, "magnetic_order": "none"}, "run_times": {"this_property": ["Our DFT code, r²SCAN single point with Bader charges (16 atoms, 288 k-points): 28 s on 16 vCPUs (AMD EPYC)."]}}